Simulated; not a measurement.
{"step": "Al(CH3)2Cl* → Al(CH3)Cl* + CH3*", "covered_by": "Cl*, 6 in the cell, or 6.6 a nm²", "face": "CoAl(110)", "about": "Part of a network of reactions for the thermal atomic layer deposition of CoAl on itself. The slab was cut from the crystal at rev-vdW-DF2's lattice (a = 2.839 Å), and is 6.2 Å thick, with its lowest 50% of atoms held and Al and Co outermost. It's the face that NiAl and RhAl have lowest in rev-vdW-DF2, and its surface energy is 5% above that of CoAl's own lowest, (210), at the middle of the film's range of chemical potentials. In rev-vdW-DF2's tests of this slab with Cl, CO and an adatom, a finer k-mesh than the energies' moved an energy of adsorption by up to 0.02 eV (0.8%), a wider cell (where the site was the same) by 0.006 eV (0.3%), and more held layers by 0.04 eV (1.9%), where the percentages are of those energies' mean size. The clean slab has no moment in rev-vdW-DF2, but r²SCAN+rVV10 has a magnetic state that is 41 meV an atom lower, which isn't used.", "method": "Plane-wave PAW DFT in our DFT code. rev-vdW-DF2 made the structures and vibrations, from starts that learned potentials proposed, and r²SCAN+rVV10, optB88-vdW and RPBE are single points on those structures. optB88-vdW is close kin to rev-vdW-DF2, so their agreement shows little. RPBE has no dispersion, so it binds large fragments too weakly, to the slab and to each other. A star marks what is adsorbed. Energies are electronic, with no zero-point energy unless they say so. PET-MAD ran with D3 dispersion. The slab is Al32Co32, with its lowest 32 atoms held, in a cell of 0.91 nm² by 25 Å, with a dipole correction. Its k-mesh is 2×2 shifted for structures and 3×3 shifted for energies, which are extrapolated from a Gaussian smearing of 0.2 eV. Each energy had a search for lower electronic states. rev-vdW-DF2's also tested for a magnet, and the other methods have spin only where it found one. In a bond or a structure the slab's atoms are marked (s) and the layer's (l), and z is from the slab's highest atom under the layer alone. Atoms count as bonded within 1.22 times the sum of their covalent radii plus 0.1 Å, and hollows of different stacking aren't told apart. Wavenumbers are with the slab held still, so by the reduced mass the stretch of a bond to one of its atoms is too low, by up to about half where that atom is much the lighter. The layer is held still too, so the stretch of a heavy atom's bond to one of its light atoms can be several times too low. The layer's copies are spectators, and whatever the equation names is added to them. Every structure has that same count, which stay whole on the slab but are arranged anew, and its energy is taken against the layer alone, as its own search arranged it, which needn't be the lowest way. What is added can squeeze the spectators into the rest of a small cell, which can cost more than on a wide face at this coverage. Only a metal atom that is added, bare or in a complex, may bond to spectators, and not if one of its ligands is their like. Any other bond to one counts as another species, and so as another step. Whether such a layer would form, or last at a process's temperature, isn't tested here. Each reactant and product is at its lowest found, in a cell of its own with the whole layer. But Al(CH3)2Cl* was sought by landing the free molecule, so a lower form may lie behind a barrier. A path may pass through such a form, and the values still count from the given one.", "the_layer_alone_in_rev-vdW-DF2": {"copies_by_their_bonds": {"Cl to 2 Al and 1 Co": 2, "Cl to 1 Al and 2 Co": 2, "Cl to 1 Al and 1 Co": 2}}, "search": "The learned potential PET-MAD began 18 scans and 40 guesses with the bonds half made, tried tops in 96 further arrangements of the spectators, and refined the lowest. DFT tried 2 of its lowest paths, and a lower one may exist. Moves between sites, of the spectators too, are taken to be faster than the step.", "known_errors": ["Against 15 barriers of small molecules on Ru, Rh, Ir and NiAl, derived from measurements (three are those of functionals that match molecular beams, one of them RPBE), the mean absolute error was 0.41 eV (46% of the mean size) in rev-vdW-DF2, 0.50 (55%) in r²SCAN+rVV10, 0.35 (39%) in optB88-vdW and 0.16 (18%) in RPBE. On average rev-vdW-DF2 put the 7 from the gas 0.56 eV (77%) too low, the 5 splittings on the surface 0.29 eV (31%) too low and the 3 recombinations 0.28 eV (22%) too high. In rev-vdW-DF2, 29 differences between them of over 0.2 eV (0.87 on average) were 58% off, and 86% had the right sign. So rev-vdW-DF2 missed our pass mark (0.2 eV and 25%, with differences under 50% off and 85% right in sign). RPBE met it. Trends between faces are barely tested. No measured case had a halogen, a precursor or a large ligand, or was on Mo or a silicide.", "In all 26 whole reactions that were checked against tabulated enthalpies (of metal halides, carbonyls and RuO₄), all four methods put the way from the gaseous precursor to the film too far uphill, by a mean 1.6 to 1.9 eV a molecule (47% to 57% of the mean size). Their spread doesn't show this error, and how it's shared among the steps is unknown.", "That check is of clean faces. Among spectators only two values were checked, water's binding among O on Ru and CO's barrier to burning among O on Rh (with 0.44 of a layer, against the measured 0.5), and the mean absolute error was 0.18 eV (20% of the mean size) in rev-vdW-DF2, 0.33 (37%) in r²SCAN+rVV10, 0.18 (21%) in optB88-vdW and 0.27 (30%) in RPBE. These are too few for a pass.", "A lower arrangement may exist. A fragment that is no step's reactant has seldom had such a start.", "Of 161 random states and tops on covered faces, a search twice as long from another seed found one lower by over 0.1 eV for 29 (18%), by 1.12 eV at most, and only a higher one for 25. It found one for 1 of the 2 that had none.", "In 14 random cases with no spin in the narrower cells, VASP's r²SCAN+rVV10 gave the saddles' heights over their two ends within 0.008 eV of this program's on average (1.0% of their mean size), and 0.04 eV at worst."], "outcome": "The top is a saddle that was converged on DFT's forces, with a negative curvature along its mode. DFT relaxations from its two sides gave the structures before and after it. Those could stop at 0.05 eV/Å, so either may be a shelf and no true minimum.", "top_above_the_reactants_eV": {"covered": {"rev-vdW-DF2": 0.29, "r²SCAN+rVV10": 0.37, "optB88-vdW": 0.27, "RPBE": 0.4, "range": "0.13 eV, 39% of their mean size (0.10 eV without RPBE)"}, "clean": {"r²SCAN+rVV10": 0.09, "optB88-vdW": 0.26, "RPBE": 0.33}}, "top_above_the_free_molecule_eV": {"covered": {"rev-vdW-DF2": -0.02, "r²SCAN+rVV10": -0.13, "optB88-vdW": -0.05, "RPBE": 1.59, "range": "1.72 eV, 384% of their mean size (0.11 eV without RPBE)", "signs": "differ, but only by RPBE's"}, "clean": {"r²SCAN+rVV10": -1.63, "optB88-vdW": -1.28, "RPBE": -0.2}}, "rise_of_the_top_from_the_clean_face_eV": {"r²SCAN+rVV10": 1.5, "optB88-vdW": 1.23, "RPBE": 1.8, "signs": "agree"}, "rates": {"about": "By transition-state theory, at kT/h over the highest in free energy of the top and the two sides, with no tunnelling, diffusion or count of equivalent paths. Where two fragments meet, a constant is per site, and is to be multiplied by both coverages. The adsorbate's atoms vibrate harmonically on a rigid slab, with imaginary modes and those under 50 cm⁻¹ raised to that, which understates the entropy of what is loosely bound. They leave out the layer's own vibrations and the entropy of its arrangements. The products apart have no energy here, so no rise to them is counted.", "°C": [200, 300, 400], "forward": {"rev-vdW-DF2_zero_point_change_to_the_top_eV": -0.02, "rev-vdW-DF2_prefactor_over_the_top_at_300_°C_per_s": "1.1e+12", "log10_rate_constant_per_s": {"rev-vdW-DF2": [9.2, 9.7, 10.1], "r²SCAN+rVV10": [8.4, 9.0, 9.5], "optB88-vdW": [9.4, 9.9, 10.2], "RPBE": [8.1, 8.8, 9.3], "range": [1.3, 1.1, 0.9], "range_without_RPBE": [1.0, 0.9, 0.7]}}, "from_the_gas": {"about": "Of an ideal gas that is trapped at every collision, and then either leaves or takes this step, on 15 sites a nm². It assumes a free way to where the path begins, which may be a ready hole in the layer, so the real chance may be orders of magnitude lower.", "collisions_per_site_and_s_at_10_Pa": [8400.0, 7600.0, 7000.0], "log10_chance_per_collision_if_the_way_in_is_free": {"rev-vdW-DF2": [-6.9, -6.8, -6.6], "r²SCAN+rVV10": [-5.8, -5.8, -5.8], "optB88-vdW": [-6.6, -6.6, -6.5], "RPBE": [-24.1, -21.0, -18.7], "range": [18.3, 15.2, 12.9], "range_without_RPBE": [1.1, 1.0, 0.8]}}}, "in_rev-vdW-DF2": {"apart": {"Al(CH3)2Cl*": "Al to 2 Al and 1 Co; Cl to 1 Co", "CH3*": "C to 1 Al and 2 Co; H to 1 Co"}, "along_the_path": {"before": {"eV_against_the_top_on_the_structures_mesh": -0.06, "parting_Al1–C6_Å": 2.02, "bonded": "Al to 1 Co; Cl to 1 Co"}, "top": {"eV_against_the_top_on_the_structures_mesh": 0.0, "parting_Al1–C6_Å": 2.42, "bonded": "Al to 2 Al and 1 Co; C to 1 Al; Cl to 1 Co"}, "after": {"eV_against_the_top_on_the_structures_mesh": -0.06, "parting_Al1–C6_Å": 3.16, "bonded": "Al to 2 Al and 1 Co; C to 1 Al; Cl to 1 Co"}}, "at_the_top": {"bonds_to_the_slab_Å": {"Al1–Co(s)": [2.31], "Al1–Al(s)": [2.85, 3.09], "C6–Al(s)": [2.11], "Cl10–Co(s)": [2.33]}, "own_bonds_Å": {"Al1–C2": 1.96, "Al1–C6": 2.42, "Al1–Cl10": 2.42}, "bader_charge_e": -0.03, "bader_charges_e": {"Al1": 2.05, "C2": -0.7, "C6": -0.81, "Cl10": -0.67}, "work_function_eV": {"the_layer_alone": 5.31, "with_it": 5.09}, "moment_of_the_cell_μB": 2.57, "wavenumbers_cm-1": "62i 106 114 132 148 157 186 200 210 234 259 283 382 498 617 630 660 685 1171 1182 1367 1390 1395 1407 2890 2936 2949 3010 3012 3038", "to_the_nearest_spectators_Å": ["H7–Cl(l) 2.76", "Cl10–Cl(l) 3.26", "Cl10–Cl(l) 3.46"], "structure_Å": "Al1 0.00 0.00 1.99; C2 -0.54 0.76 3.72; H3 -0.28 0.05 4.52; H4 -1.63 0.90 3.74; H5 -0.06 1.72 3.94; C6 2.36 0.05 2.55; H7 3.39 -0.34 2.60; H8 1.82 -0.66 3.22; H9 2.35 1.04 3.03; Cl10 -1.36 -2.00 2.11; Al(s) 2.39 0.17 0.44; Al(s) 0.76 -2.06 -0.18; Co(s) 0.00 0.17 -0.31; Co(s) -1.64 -2.11 -0.20; Cl(l) 4.78 -2.61 1.89; Cl(l) -2.27 -5.11 1.75; Cl(l) -3.87 0.36 1.81"}}, "notes": ["Al(CH3)2Cl* is bound differently on the clean face (Al to 2 Al and 2 Co; Cl to 1 Co), so the two faces' values are of unlike states.", "The top's structure and vibrations were found without spin. Its single point has spin, which lowers it by 0.04 eV in rev-vdW-DF2.", "In RPBE the reactant lies above the free molecule at this structure, so barriers and rates from that state mean little there."], "doubts": ["The barrier to getting through the layer from the gas has no estimate here, and may be what limits this step.", "Some of these results are doubtful; see the notes after them."], "notes_on_the_results": {"doubts": ["Al(CH3)2Cl* has a moment, but r²SCAN+rVV10 would make the whole slab a magnet. So that method ran without spin, and its energy includes rev-vdW-DF2's change with spin, of -0.02 eV.", "In rev-vdW-DF2 2 of 6 starts of Al(CH3)2Cl* didn't stay as they were. The lowest of those bonded to a spectator, or changed or pushed off one, 0.20 eV below the given state, which may be short-lived.", "In rev-vdW-DF2 1 of 5 starts of Al(CH3)2Cl* on the clean face didn't stay as they were. The lowest of those became Al(CH3)Cl* + CH3*, 0.42 eV below the given state, which may be short-lived.", "On PET-MAD 31 of 112 starts of Al(CH3)2Cl* on the clean face broke up, so it may split as it lands. Its state is only the lowest that stayed whole.", "The top has a moment, but r²SCAN+rVV10 would make the whole slab a magnet. So that method ran without spin, and its energy includes rev-vdW-DF2's change with spin, of -0.06 eV.", "The top has a moment in RPBE that differs from rev-vdW-DF2's by over 2 μB, so that energy may include the slab's own magnetism.", "The top had the program's warning on its electronic state: unconfirmed state."]}, "run_times": ["a search for a fragment's layers with the learned potential PET-MAD (80 atoms): 1,915 s on 16 vCPUs (AMD EPYC).", "anneals by molecular dynamics, and relaxations with a learned potential, and not DFT (70 atoms): 101 s on one shared H100.", "relaxations with a learned potential, and not DFT (70 atoms): 1 s on one shared H100.", "rev-vdW-DF2 relaxation of a slab in our DFT code, 5 runs (70 atoms): 36 to 231 s each on 16 vCPUs (AMD EPYC, Intel Xeon).", "rev-vdW-DF2 single point on a slab in our DFT code, with a search for lower electronic states, 5 runs (70 to 80 atoms): 26 to 773 s each on 16 vCPUs (AMD EPYC, Intel Xeon).", "a search for a fragment's poses with the learned potential PET-MAD (74 atoms): 1,308 s on 16 vCPUs (AMD EPYC).", "a search for a step's saddles with the learned potential PET-MAD, 2 runs (74 to 80 atoms): 1,143 to 1,502 s each on 16 vCPUs (AMD EPYC, Intel Xeon).", "a search for a fragment's poses among spectators with the learned potential PET-MAD (80 atoms): 403 s on 16 vCPUs (AMD EPYC).", "rev-vdW-DF2 search for a saddle and its ends in our DFT code, with the learned potential PET-MAD choosing the steps (80 atoms): 338 s on 16 vCPUs (AMD EPYC).", "r²SCAN+rVV10 single point on a slab in our DFT code, with a search for lower electronic states, 2 runs (70 to 80 atoms): 124 to 130 s each on 16 vCPUs (AMD EPYC).", "optB88-vdW single point on a slab in our DFT code, with a search for lower electronic states, 2 runs (70 to 80 atoms): 34 to 740 s each on 16 vCPUs (AMD EPYC).", "RPBE single point on a slab in our DFT code, with a search for lower electronic states, 2 runs (70 to 80 atoms): 25 to 616 s each on 16 vCPUs (AMD EPYC, Intel Xeon).", "rev-vdW-DF2 force constants of an adsorbate by finite differences in our DFT code, 2 runs (80 atoms): 428 to 444 s each on 16 vCPUs (Intel Xeon)."]}